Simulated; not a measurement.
{"formula": "Ca3Sn13", "space_group": "Amm2", "property": "relaxed structure and formation energy", "method": {"name": "r²SCAN", "program": "dft", "known_error": "On alloys and other crystals with few anions or none in our tests, it missed measured formation enthalpies by 0.05 eV per atom and volumes by 1.5% on average. Its competing phases and elements may have used any of our builds. Put on one zero, their energies agreed within 0.13 meV per atom in nine of ten, but about one magnetic run in fifty ended in another state."}, "notes": ["DFT took every step of the relaxation. No distortion of lower symmetry was looked for, except any that an order of spins or orbitals brings, so the crystal may be unstable against one.", "The values with spin–orbit coupling rest on a further run, with no atom moved. All the others leave it out.", "The hull is built from a list of measured and predicted phases of these elements, in the same method. Most of those were relaxed by a learned potential and then loosely by DFT, which in a few left the potential's cell as it was.", "The states at the Fermi level are averaged over about 0.1 eV.", "A label such as Ca1 counts that element's sites, in the structure's order.", "The formation energy is relative to fcc Ca and grey Sn.", "Our list of phases has no other structure of this formula, so none was compared.", "r²SCAN puts grey tin, the reference for Sn, about 0.1 eV per atom too far below white tin, the metal (against the real difference in Mehl et al., arXiv:2010.07168). So a metal's formation energy can be about 0.1 eV too high for each Sn atom, as our fit to measured intermetallics also finds, with a wide scatter. That changes its energy above the hull only where elemental Sn is a competing phase."], "caution": "Some of these results are doubtful; see the notes after them.", "values": {"formation_energy_eV_per_atom": -0.182, "energy_above_hull_meV_per_atom": 126, "cohesive_energy_eV_per_atom": 3.22, "band_gap_eV": 0.0, "states_at_fermi_level_per_eV_per_atom": 0.4, "unenhanced_sommerfeld_coefficient_mJ_per_K2_per_mol_of_atoms": 0.94, "density_g_per_cm3": 6.28, "volume_Å3_per_atom": 27.5, "magnetic_order": "none", "formation_energy_with_spin_orbit_eV_per_atom": -0.18, "band_gap_with_spin_orbit_eV": 0.0, "states_at_fermi_level_with_spin_orbit_per_eV_per_atom": 0.4, "dimensions_of_bonding": 3, "is_polar": true, "nearest_neighbours_Å": {"Sn–Sn": 3.01, "Ca–Sn": 3.35}, "neighbours": {"Ca1": "12 Sn at 3.35 to 3.49 Å [anticuboctahedron]", "Ca2": "13 Sn at 3.35 to 3.92 Å", "Sn1 and Sn5": "8 Sn at 3.04 to 3.68 Å and 4 Ca at 3.35 to 3.41 Å", "Sn2 and Sn3": "10 Sn at 3.10 to 3.66 Å and 2 Ca at 3.82 to 3.92 Å", "Sn4 and Sn7": "8 Sn at 3.20 to 3.52 Å and 3 Ca at 3.35 to 3.49 Å", "Sn6": "8 Sn (5 at 3.01 to 3.20 and 3 at 3.65 to 3.70 Å) and 2 Ca at 3.49 Å"}, "lowest_mixture_of_other_formulas": [{"formula": "CaSn2", "space_group": "R-3m", "share_of_atoms": 0.562, "formation_energy_eV_per_atom": -0.548, "structure_is_by_analogy": true}, {"formula": "Sn", "share_of_atoms": 0.438}], "energy_above_that_mixture_meV_per_atom": 126}, "structure": {"cell": {"a": 11.269, "b": 6.716, "c": 11.631}, "sites": [["Ca", "2a", 0, 0, 0], ["Ca", "4c", 0.2371, 0, 0.3384], ["Sn", "2a", 0, 0, 0.5194], ["Sn", "2b", 0.5, 0, 0.1184], ["Sn", "2b", 0.5, 0, 0.5458], ["Sn", "4c", 0.2492, 0, 0.8303], ["Sn", "4d", 0, 0.2302, 0.7441], ["Sn", "4e", 0.5, 0.2243, 0.8322], ["Sn", "8f", 0.2507, 0.2396, 0.5928]], "relaxed_in": "r²SCAN", "before_relaxation": {"source": "a calculated one from the Alexandria database", "space_group": "Amm2", "cell": {"a": 9.805, "b": 9.026, "c": 10.054}, "sites": [["Ca", "2a", 0, 0, 0], ["Ca", "4c", 0.2587, 0, 0.2791], ["Sn", "2a", 0, 0, 0.5063], ["Sn", "2b", 0.5, 0, 0.0157], ["Sn", "2b", 0.5, 0, 0.5163], ["Sn", "4c", 0.2485, 0, 0.7814], ["Sn", "4d", 0, 0.2418, 0.7424], ["Sn", "4e", 0.5, 0.232, 0.7521], ["Sn", "8f", 0.2531, 0.2448, 0.5301]]}}, "notes_on_the_results": {"notes": ["The crystal's relaxation moved far from the starting structure.", "Started from a learned potential's guess instead, DFT relaxes the crystal into another form, which isn't clearly lower.", "No moments survive from a start with parallel spins."]}, "run_times": {"relaxation_and_ground_state": ["The learned potential PET-MAD, first guess at the structure, which DFT may not use (16 atoms): 11 s on 4 vCPUs (AMD EPYC).", "r²SCAN single point, 4 runs (16 atoms): from 27 s (72 k-points, light settings) to 47 s (32 k-points, spin-polarised) on 4 vCPUs (Intel Xeon), summing to 2.7 min.", "r²SCAN single point, 4 runs (16 atoms): from 13 s (245 k-points) to 33 s (240 k-points) on 16 vCPUs, summing to 80 s.", "r²SCAN relaxation, 5 runs (16 atoms): from 21 s (32 k-points, 5 steps) to 72 s (240 k-points, 5 steps) on 16 vCPUs (Intel Xeon), summing to 3.6 min.", "r²SCAN single point with band energies (16 atoms, 108 k-points, bands at 109 k-points): 38 s on 16 vCPUs (Intel Xeon).", "r²SCAN single point with density of states (16 atoms, 63 k-points, 504-point k-mesh for the density of states): 26 s on 16 vCPUs (Intel Xeon).", "r²SCAN+SOC single point with density of states (16 atoms, 63 k-points, 504-point k-mesh for the density of states): 2.6 min on 16 vCPUs (Intel Xeon).", "Together these used 2.5 vCPU-hours."]}}